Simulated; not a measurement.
{"formula": "LiAg3TiSe4", "space_group": "P-43m", "property": "refractive index and optical absorption", "method": {"name": "r²SCAN+rVV10 by independent particles, moved to HSE06's gap, without excitons, local fields, phonons or spin–orbit coupling", "program": "dft", "known_error": "In our tests on 54 crystals with direct gaps over 1.2 eV, it missed the refractive index measured below the gap by 3% on average, while Abbe numbers were about a quarter too high, and absorption near the edge was often only half the measured."}, "notes": ["The onsets share the error of HSE06's gap. In our tests on nine compounds of Cu with an early transition metal, HSE06 was usually too wide, by 0.3 eV on average, and in two such oxides of Ag it was within 0.25.", "Coordinates of k are in the reciprocal axes of the conventional cell.", "The remaining notes are on the crystal's structure and ground state.", "r²SCAN+rVV10 puts Cu's and Ag's filled d levels too high, so such a compound's gap is typically 0.6 to 1.1 eV too narrow, and can close."], "caution": "Some of these results are doubtful; see the notes after them.", "structure": {"cell": {"a": 6.077}, "sites": [["Li", "1a", 0, 0, 0], ["Ag", "3c", 0, 0.5, 0.5], ["Ti", "1b", 0.5, 0.5, 0.5], ["Se", "4e", 0.2645, 0.2645, 0.2645]], "relaxed_in": "r²SCAN+rVV10", "starting_structure": "a calculated one, made by putting other elements into a structure from the Materials Project or the Crystallography Open Database and relaxing it with the learned potential PET-OMat"}, "values": {"refractive_index_at_long_wavelengths": 2.54, "electronic_permittivity": 6.45, "refractive_index_at_589_nm": 2.87, "abbe_number": null, "onset_of_direct_absorption_at_1_per_μm_eV": 2.53, "onset_above_band_gap_eV": 0.42, "onset_of_direct_absorption_at_10_per_μm_eV": 2.72, "direct_absorption_at_589_nm_per_μm": 0, "efficiency_of_an_ideal_solar_cell_0.5_μm_thick_by_direct_absorption_percent": 9.7}, "ground_state": {"method": "r²SCAN+rVV10", "program": "dft", "energy_above_hull_meV_per_atom": 59, "magnetic_order": "none"}, "notes_on_the_results": {"notes": ["Every transition is moved up by 0.70 eV, which makes the least direct gap 2.48 eV, as in HSE06. The band gap in HSE06 is 2.11 eV, and without phonons nothing is absorbed between the two.", "The transition across r²SCAN+rVV10's least direct gap, at a point near k = (0.5, 0.5, 0.31), is forbidden or nearly so: its Kane energy 2|p|²/m is under 0.01 eV. The first transition at that point whose mean Kane energy is 1 eV or more lies 2.28 eV higher.", "Up to 9 eV, the mean ε₂, smoothed by 0.1 eV, has peaks of 9.5 at 3.2 eV, 7.4 at 4.1 eV, 6.9 at 4.9 eV and 7.6 at 8.0 eV.", "The index rises by 0.5719 from 656 to 486 nm, for an Abbe number of 3.3, which doesn't count, since the crystal absorbs at or near those wavelengths.", "Sunlight (AM1.5G) offers 12.4 mA/cm² above the band gap of 2.11 eV, of which a film 500 nm thick on a mirror, with no reflection at its front, absorbs 5.9 by direct transitions. With only the radiative loss of a perfect absorber with that gap, a film's efficiency would be 9.7%. With so indirect a gap a real film also absorbs with a phonon's help, as silicon does, and could be far more efficient."]}, "run_times": {"this_property": ["HSE06 single point with band energies (9 atoms, 5×5×5 k-mesh, bands at 5 k-points): 79 s on 16 vCPUs (Intel Xeon).", "r²SCAN+rVV10 single point with independent-particle optics (9 atoms, 5×5×5 k-mesh, 115 bands, k·p interpolation between the k-points): 37 s on 4 vCPUs (Intel Xeon).", "r²SCAN+rVV10 single point with independent-particle optics (9 atoms, 5×5×5 k-mesh, 1 k-point for the optics, 22 empty bands): 25 s on 4 vCPUs (Intel Xeon).", "Together these used 25 vCPU-minutes."]}}